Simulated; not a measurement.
{"formula": "K2Cu3ZrF12", "space_group": "C2", "property": "electric field gradients and quadrupole couplings", "method": {"name": "r²SCAN+U (U = 3 eV on Cu)", "program": "dft", "known_error": "In our tests on 74 crystals, none a known magnet or with a U, 83 quadrupole couplings lay typically 10% from the measured ones, but small ones can be far off, and in four salts with nearly degenerate d orbitals Fe's Mössbauer splittings were mostly 1.6 to 3 times too large."}, "notes": ["The gradients are for atoms at rest. Vzz is the tensor's principal value of largest size. A coupling is the size of eQVzz/h, for the isotope's tabulated quadrupole moment Q (Stone, IAEA, INDC(NDS)-0833, 2021). A site's number counts its element's sites in the structure's order.", "The gradients are those of the magnetic state, whose order, uneven filling of the orbitals or slight distortion can give a site a gradient or an asymmetry that the structure's symmetry forbids. Where it makes a site's atoms differ, the largest is given. An NQR line leaves out the hyperfine field of that order, which would split it.", "The remaining notes are on the crystal's structure and ground state.", "In our tests on five chlorides and bromides, the gap in r²SCAN with a U was up to 1.5 eV too narrow. We have tested no fluoride, whose gap may be several eV too narrow.", "r²SCAN+U can choose the wrong magnetic order, or give one to a crystal that really has none."], "caution": "Some of these results are doubtful; see the notes after them.", "structure": {"cell": {"a": 12.304, "b": 7.098, "c": 7.925, "beta": 120.73}, "sites": [["K", "4c", 0.0707, 0, 0.2749], ["Cu", "2a", 0, 0.5651, 0], ["Cu", "4c", 0.2489, 0.3221, 0.0037], ["Zr", "2b", 0, 0.5795, 0.5], ["F", "4c", 0.0807, 0.6003, 0.3347], ["F", "4c", 0.1141, 0.767, 0.0381], ["F", "4c", 0.1147, 0.7936, 0.6631], ["F", "4c", 0.1187, 0.3694, 0.0596], ["F", "4c", 0.1248, 0.3841, 0.6721], ["F", "4c", 0.1855, 0.072, 0.9491]], "relaxed_in": "r²SCAN+U (U = 3 eV on Cu)", "starting_structure": "a calculated one from the Alexandria database"}, "values": {"sites": {"K": {"Vzz_1e21_V_per_m2": 0.75, "asymmetry": 0.68, "isotope": "39K", "quadrupole_coupling_size_MHz": 1.1, "highest_NQR_line_MHz": 0.591}, "Cu1": {"Vzz_1e21_V_per_m2": -22.2, "asymmetry": 0.07, "Vzz_axis": "at 86° to its shortest bond (to F)", "isotope": "63Cu", "quadrupole_coupling_size_MHz": 118, "highest_NQR_line_MHz": 59.0}, "Cu2": {"Vzz_1e21_V_per_m2": -22.5, "asymmetry": 0.08, "Vzz_axis": "at 87° to its shortest bond (to F)", "isotope": "63Cu", "quadrupole_coupling_size_MHz": 120, "highest_NQR_line_MHz": 60.0}, "Zr": {"Vzz_1e21_V_per_m2": -1.75, "asymmetry": 0.86, "isotope": "91Zr", "quadrupole_coupling_size_MHz": 7.44, "highest_NQR_line_MHz": 2.01}, "F1": {"Vzz_1e21_V_per_m2": 2.48, "asymmetry": 0.43}, "F2": {"Vzz_1e21_V_per_m2": 11.1, "asymmetry": 0.39}, "F3": {"Vzz_1e21_V_per_m2": 2.49, "asymmetry": 0.57}, "F4": {"Vzz_1e21_V_per_m2": 10.8, "asymmetry": 0.62}, "F5": {"Vzz_1e21_V_per_m2": 2.42, "asymmetry": 0.31}, "F6": {"Vzz_1e21_V_per_m2": 11.4, "asymmetry": 0.49}}}, "ground_state": {"method": "r²SCAN+U", "program": "dft", "energy_above_hull_meV_per_atom": 59, "magnetic_order": "antiferromagnetic", "kind_of_order_is_decided_in_this_method": false}, "notes_on_the_results": {"notes": ["By Löwdin's projections, Cu1's d orbitals hold 9.15 electrons, and dxy + dx²−y² − (dxz + dyz)/2 − dz² is −0.78, with z along the axis of Vzz; Cu2's d orbitals hold 9.15 electrons, and dxy + dx²−y² − (dxz + dyz)/2 − dz² is −0.78, with z along the axis of Vzz. These counts move charge from anions to cations, so they compare only between sites with like neighbours, and to about 0.03 electron. A positive imbalance makes Vzz more positive, but uneven p orbitals, which aren't counted, often outweigh it.", "Where the asymmetry is near 1, Vzz's sign and axis say little.", "The remaining notes are on the crystal's structure and ground state.", "The crystal's relaxation began in space group R-3m with 18 atoms in the primitive cell, and didn't keep that symmetry.", "The magnetic order is undecided, since the lowest states are too close to rank with confidence.", "The gap depends on the order: in r²SCAN+U and on the same k-points, another state, with a net moment of 1.0 μB per formula unit, has a gap that is 0.14 eV narrower.", "The electrons with a U may settle in several states, and this is the lowest that a search found in this cell."]}, "run_times": {"this_property": ["r²SCAN+U single point with electric field gradients (36 atoms, 100 k-points, spin-polarised): 3.9 min on 16 vCPUs (Intel Xeon).", "r²SCAN+U single point (36 atoms, 100 k-points, spin-polarised): 4.6 min on 16 vCPUs (Intel Xeon).", "Together these used 2.3 vCPU-hours."]}}